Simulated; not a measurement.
{"property": "hyperfine couplings of a paramagnetic defect, as ESR and ENDOR would see them", "host": "zinc-blende GaP", "formula": "GaP", "defect": "N on a site of P next to Te on a site of P", "symbol": "N_P–Te_P", "charge": 0, "spin_S": "1/2", "method": "Every coupling is calculated by DFT, and not measured, in the plane-wave PAW program VASP 6.6.1 (a patched build), with the tensors as in Szász, Hornos, Marsman and Gali (Phys. Rev. B 88, 075202). Each is under its method's name: the screened hybrid HSE06; DD-PBE0, an unscreened hybrid with a share of 1/ε∞ = 0.107 of exact exchange (with ε∞ from r²SCAN in our DFT code); the meta-GGA r²SCAN; or the GGA PBEsol. With less exact exchange a trapped carrier tends to spread further. The cell has 216 sites, on r²SCAN's lattice from our DFT code, with one mean-value k-point, a cutoff of 400 eV and the PAW files Ga_GW, N, P_GW and Te_GW. The starting structure and the spin came from an earlier search over sites, shapes and spins, in r²SCAN and HSE06 in our DFT code. HSE06 relaxed it at that spin, aiming at forces under 0.05 eV/Å. Each method was then made self-consistent at that one structure and spin, from HSE06's orbitals. To show the one k-point's error, which is probably smaller in the hybrids, PBEsol was also run on a 2×2×2 Monkhorst–Pack mesh. The contact term includes VASP's perturbative term for the core's polarisation at N, which VASP finds with a GGA's potential in every method. It leaves out the frozen core's polarisation at Ga, P and Te. No quadrupole coupling is given for Ga, as the field gradient there depends too much on the PAW file or on spin–orbit coupling. The calculation is scalar-relativistic, with no spin–orbit coupling, and so has no g shift and no orbital term. It has no vibrations either. Nuclear spins, moments and abundances are from EasySpin's table, after Stone (IAEA INDC(NDS)-0658 and 0650).", "lab_check": "For nuclei other than transition-metal guests' own, the method passed its check against 73 measured couplings of 45 centres: HSE06's median error in a coupling's size was 7%, with 65 within 30%. DD-PBE0's was 7%, r²SCAN's 10% and PBEsol's 19%. HSE06's median error in 16 measured quadrupole couplings' sizes was 8%, and 58 of 71 centres had the point group of their source's model. Signs weren't checked, and many of the measured values were read from abstracts or from others' tables. Another 8 measured centres have no finished calculation.", "known_error": "In tests in HSE06 on a few centres, the largest coupling of the atom with the most spin changed by up to 7% in a cell twice as large (5 centres, in SiC, AlN, Si₃N₄ and HfO₂), by up to 3% with a higher cutoff and finer grids (9 centres), and by under 1% when relaxed further (10). In the first two of those tests, weaker couplings changed by up to 11% and 6%. All of those were at the Γ point. For five more centres in smaller cells of InGaZnO₄, In₂O₃ and ZnO, three of them at a mean-value point, the higher cutoff and finer grids changed none by over 4%. In narrower gaps the spin reaches further, and the errors are larger: for Se⁺ in Si, in PBEsol, 512 sites on a mesh changed the nearest Si's coupling by about 20%, and a weaker one by over a factor of two. Each PAW file was tested on a few small radicals or free ions, against all-electron X2C in PySCF in the same functional, with the coupling's operator by our own code. Each isotope below has VASP's error in a for the worst test with s-like spin, and for the worst with pure p or d spin, whose a comes from polarisation alone, where there was such a test. Those errors are percentages of the all-electron HSE06 value, and a positive one lies on the side away from zero. With p or d spin, much of r²SCAN's and PBEsol's difference from HSE06 in a is this error in the core's treatment, so b and the atoms' spins compare the functionals more fairly. The field gradients weren't tested in that way. Quadrupole couplings of B, Zn, Ga, Ge and In may be somewhat off. Searching 61 defects again, with three times the random moves, found a lower state at 7 of their 183 stable charges (4%).", "definitions": "Couplings are for H = S·A·I, with the state's whole spin S, and include the sign of the isotope's magnetic moment. The isotropic part a is the contact term. The axial part b is half of the dipolar principal value of largest size, so an axial tensor has a + 2b along its axis and a − b across it. At g = 2, 28.0 MHz splits a line by 1 mT. Vzz is the electric field gradient's principal value of largest size, and η is |Vxx − Vyy|/|Vzz|. In the methods other than HSE06, b and Vzz are from the principal values whose axes lie nearest to HSE06's. An atom's spin is the net spin, in electrons, of all the space that is nearer to it than to any other atom, so a vacancy's is shared among its neighbours. The parts by angular momentum are those within its PAW sphere, which misses much of a diffuse orbital and can take in some of a neighbour's. Places are in Å from the defect's middle. They and the axes are in the Cartesian frame of the primitive cell below. A small v is a vacancy.", "notes": ["In the search this charge was never the lowest, at any Fermi level in the gap, so it would be seen only out of equilibrium, as after light or irradiation.", "In HSE06 15% of the net spin lies on the half of the cell's atoms that are furthest from the defect and from its main spins, so its couplings probably depend on the cell's size."], "structure_in_HSE06": {"in_words": "One Te lies on a 4-fold site of P, with 4 Ga at 2.63 to 2.74 Å. One N lies on a 4-fold site of P, with 4 Ga at 2.03 to 2.05 Å. Those two atoms are 3.85 Å apart.", "atoms_as_element_x_y_z_spin": ["Te 0.05 1.36 -1.36 0.01", "N -0.05 -1.36 1.36 0.08", "Ga 1.37 -0.34 0.34 0.14", "Ga -1.22 -0.13 2.50 0.06", "Ga -1.22 -2.50 0.13 0.06", "Ga 1.20 -2.51 2.51 0.05", "Ga -1.51 -0.06 -2.93 0.00", "Ga -1.51 2.93 0.06 0.00", "Ga 1.50 2.93 -2.93 0.01"]}, "spin_on_all_atoms_by_element": {"HSE06": {"Ga": 0.56, "N": 0.08, "P": 0.35, "Te": 0.01}, "DD-PBE0": {"Ga": 0.54, "N": 0.08, "P": 0.37, "Te": 0.01}, "r²SCAN": {"Ga": 0.53, "N": 0.08, "P": 0.38, "Te": 0.01}, "PBEsol": {"Ga": 0.53, "N": 0.07, "P": 0.38, "Te": 0.01}, "PBEsol on the mesh": {"Ga": 0.53, "N": 0.08, "P": 0.38, "Te": 0.01}}, "isotopes": {"¹⁴N": {"I": "1", "γ/2π_MHz/T": 3.078, "Q_barn": 0.02044, "natural_abundance_percent": 99.632, "tests_on_radicals": {"with s-like spin": {"all_electron_a_in_HSE06_MHz": 127, "VASP's_error_percent": {"HSE06": 2, "r²SCAN": 13, "PBEsol": 5}}, "with pure p spin": {"all_electron_a_in_HSE06_MHz": 26.2, "VASP's_error_percent": {"HSE06": 6, "r²SCAN": 67, "PBEsol": 22}}, "VASP's_error_in_b_in_HSE06_percent": 3}}, "¹²⁵Te": {"I": "1/2", "γ/2π_MHz/T": -13.545, "natural_abundance_percent": 7.07, "tests_on_radicals": {"with s-like spin": {"all_electron_a_in_HSE06_MHz": -3150, "VASP's_error_percent": {"HSE06": -4, "r²SCAN": -17, "PBEsol": 0}}, "with pure p spin": {"all_electron_a_in_HSE06_MHz": 307, "VASP's_error_percent": {"HSE06": 92, "r²SCAN": 212, "PBEsol": 50}}, "VASP's_error_in_b_in_HSE06_percent": 3}}, "⁶⁹Ga": {"I": "3/2", "γ/2π_MHz/T": 10.248, "Q_barn": 0.171, "natural_abundance_percent": 60.108, "tests_on_radicals": {"with s-like spin": {"all_electron_a_in_HSE06_MHz": 1783, "VASP's_error_percent": {"HSE06": 1, "r²SCAN": -4, "PBEsol": 1}}, "with pure p spin": {"all_electron_a_in_HSE06_MHz": -310, "VASP's_error_percent": {"HSE06": 6, "r²SCAN": 39, "PBEsol": 2}}, "VASP's_error_in_b_in_HSE06_percent": 3}}, "³¹P": {"I": "1/2", "γ/2π_MHz/T": 17.251, "natural_abundance_percent": 100.0, "tests_on_radicals": {"with s-like spin": {"all_electron_a_in_HSE06_MHz": 1159, "VASP's_error_percent": {"HSE06": 2, "r²SCAN": -4, "PBEsol": 3}}, "with pure p spin": {"all_electron_a_in_HSE06_MHz": 131, "VASP's_error_percent": {"HSE06": 14, "r²SCAN": -21, "PBEsol": 31}}, "VASP's_error_in_b_in_HSE06_percent": -1}}}, "about_the_shells": "No symmetry was imposed on the runs. The approximate point group has those of the crystal's operations that keep the nearby atoms within 0.07 Å (0.2 Å in a flexible network, if its bonds match), and the main spins and their couplings within 15%, in HSE06 or on a mesh if one was run. Spins and tensors are averaged over it, since the supercell and its k-point often have less symmetry than the defect. Where they split like nuclei by more than that, the group found is too low. A shell is the nuclei of one element that lie about as far from the defect's middle and whose principal values match within about 5% of the largest, by symmetry or by chance. Its values are their mean, and its place, neighbours and axis are those of one of them. Only the defect's own atoms, those with the most spin and the most strongly coupled are given, and none that lies nearly as close to the defect's image in the next cell. The values are for one frozen structure, whose spin can be gathered on fewer atoms than ESR finds. A real centre that hops or tunnels between like distortions shows their average, and one on another of the host's sites may differ.", "approximate_point_group": "Cs", "shells": [{"nucleus": "¹⁴N", "count": 1, "role": "the defect's own", "place_Å": "-0.05 -1.36 1.36", "from_the_nearest_atom_with_the_most_spin_Å": 2.03, "neighbours": "4 Ga at 2.03 to 2.05 Å", "spin_on_each_atom": {"HSE06": 0.08, "DD-PBE0": 0.079, "r²SCAN": 0.083, "PBEsol": 0.075, "PBEsol on the mesh": 0.076}, "spin_in_its_sphere_in_HSE06": {"s": 0.053, "p": 0.005}, "isotropic_a_MHz": {"HSE06": 176, "DD-PBE0": 164, "r²SCAN": 162, "PBEsol": 141, "PBEsol on the mesh": 146}, "core's_part_of_a_in_HSE06_MHz": 4.17, "axial_b_MHz": {"HSE06": 0.73, "DD-PBE0": 0.66, "r²SCAN": 0.69, "PBEsol": 0.53, "PBEsol on the mesh": 0.46}, "principal_values_in_HSE06_MHz": [177, 176, 175], "axis_of_b_in_HSE06": "-0.34 -0.67 0.67", "quadrupole_coupling_eQVzz/h_MHz": {"HSE06": 0.59, "DD-PBE0": 0.56, "r²SCAN": 0.56, "PBEsol": 0.53, "PBEsol on the mesh": 0.52}, "η_in_HSE06": 0.54}, {"nucleus": "¹²⁵Te", "count": 1, "role": "the defect's own", "place_Å": "0.05 1.36 -1.36", "from_the_nearest_atom_with_the_most_spin_Å": 2.74, "neighbours": "4 Ga at 2.63 to 2.74 Å", "spin_on_each_atom": {"HSE06": 0.008, "DD-PBE0": 0.009, "r²SCAN": 0.007, "PBEsol": 0.009, "PBEsol on the mesh": 0.009}, "spin_in_its_sphere_in_HSE06": {"s": -0.001, "p": -0.001, "d": 0.003}, "isotropic_a_MHz": {"HSE06": 40.6, "DD-PBE0": 32.8, "r²SCAN": 37.8, "PBEsol": 11.8, "PBEsol on the mesh": 18.8}, "axial_b_MHz": {"HSE06": -2.17, "DD-PBE0": -3.26, "r²SCAN": -1.99, "PBEsol": -4.08, "PBEsol on the mesh": -2.15}, "principal_values_in_HSE06_MHz": [43.7, 41.8, 36.2], "axis_of_b_in_HSE06": "0.56 -0.59 0.59"}, {"nucleus": "⁶⁹Ga", "count": 1, "role": "the one with the most spin in HSE06", "place_Å": "1.37 -0.34 0.34", "neighbours": "1 N at 2.03 Å, 2 P at 2.39 Å and 1 Te at 2.74 Å", "spin_on_each_atom": {"HSE06": 0.138, "DD-PBE0": 0.125, "r²SCAN": 0.126, "PBEsol": 0.108, "PBEsol on the mesh": 0.099}, "spin_in_its_sphere_in_HSE06": {"s": 0.075, "p": 0.018, "d": 0.015}, "isotropic_a_MHz": {"HSE06": 1256, "DD-PBE0": 1166, "r²SCAN": 1194, "PBEsol": 978, "PBEsol on the mesh": 817}, "axial_b_MHz": {"HSE06": 11.7, "DD-PBE0": 9.83, "r²SCAN": 11.1, "PBEsol": 8.19, "PBEsol on the mesh": 7.58}, "principal_values_in_HSE06_MHz": [1279, 1244, 1244], "axis_of_b_in_HSE06": "0.33 -0.67 0.67"}, {"nucleus": "⁶⁹Ga", "count": 2, "place_Å": "-1.22 -2.50 0.13", "from_the_nearest_atom_with_the_most_spin_Å": 3.37, "neighbours": "1 N at 2.04 Å and 3 P at 2.38 to 2.42 Å", "spin_on_each_atom": {"HSE06": 0.059, "DD-PBE0": 0.057, "r²SCAN": 0.054, "PBEsol": 0.05, "PBEsol on the mesh": 0.052}, "spin_in_its_sphere_in_HSE06": {"s": 0.024, "p": 0.018, "d": 0.003}, "isotropic_a_MHz": {"HSE06": 393, "DD-PBE0": 398, "r²SCAN": 396, "PBEsol": 346, "PBEsol on the mesh": 329}, "axial_b_MHz": {"HSE06": 7.13, "DD-PBE0": 6.49, "r²SCAN": 6.31, "PBEsol": 5.63, "PBEsol on the mesh": 6.13}, "principal_values_in_HSE06_MHz": [407, 387, 385], "axis_of_b_in_HSE06": "0.28 0.61 0.74"}, {"nucleus": "³¹P", "count": 2, "place_Å": "2.70 1.40 1.30", "from_the_nearest_atom_with_the_most_spin_Å": 2.39, "neighbours": "4 Ga at 2.35 to 2.39 Å", "spin_on_each_atom": {"HSE06": 0.048, "DD-PBE0": 0.046, "r²SCAN": 0.048, "PBEsol": 0.041, "PBEsol on the mesh": 0.038}, "spin_in_its_sphere_in_HSE06": {"s": 0.008, "p": 0.013, "d": 0.004}, "isotropic_a_MHz": {"HSE06": 165, "DD-PBE0": 155, "r²SCAN": 156, "PBEsol": 136, "PBEsol on the mesh": 99.4}, "axial_b_MHz": {"HSE06": 9.52, "DD-PBE0": 9.08, "r²SCAN": 9.29, "PBEsol": 7.71, "PBEsol on the mesh": 7.62}, "principal_values_in_HSE06_MHz": [184, 158, 153], "axis_of_b_in_HSE06": "0.51 0.52 0.68"}, {"nucleus": "⁶⁹Ga", "count": 2, "place_Å": "4.06 2.77 -0.07", "from_the_nearest_atom_with_the_most_spin_Å": 4.13, "neighbours": "4 P at 2.36 to 2.37 Å", "spin_on_each_atom": {"HSE06": 0.026, "DD-PBE0": 0.025, "r²SCAN": 0.025, "PBEsol": 0.023, "PBEsol on the mesh": 0.02}, "spin_in_its_sphere_in_HSE06": {"s": 0.01, "p": 0.009, "d": 0.003}, "isotropic_a_MHz": {"HSE06": 156, "DD-PBE0": 157, "r²SCAN": 153, "PBEsol": 143, "PBEsol on the mesh": 113}, "axial_b_MHz": {"HSE06": 4.53, "DD-PBE0": 4.12, "r²SCAN": 4.51, "PBEsol": 3.55, "PBEsol on the mesh": 3.17}, "principal_values_in_HSE06_MHz": [165, 153, 150], "axis_of_b_in_HSE06": "-0.34 -0.15 0.93"}, {"nucleus": "⁶⁹Ga", "count": 1, "caution": "Some of these results are doubtful; see the notes after them.", "place_Å": "1.20 -2.51 2.51", "from_the_nearest_atom_with_the_most_spin_Å": 3.08, "neighbours": "1 N at 2.05 Å and 3 P at 2.38 to 2.40 Å", "spin_on_each_atom": {"HSE06": 0.051, "DD-PBE0": 0.047, "r²SCAN": 0.044, "PBEsol": 0.04, "PBEsol on the mesh": 0.048}, "spin_in_its_sphere_in_HSE06": {"s": 0.006, "p": 0.018, "d": 0.005}, "isotropic_a_MHz": {"HSE06": 96.2, "DD-PBE0": 87.9, "r²SCAN": 87.9, "PBEsol": 52.7, "PBEsol on the mesh": 169}, "axial_b_MHz": {"HSE06": 7.72, "DD-PBE0": 7.21, "r²SCAN": 6.93, "PBEsol": 6.48, "PBEsol on the mesh": 6.45}, "principal_values_in_HSE06_MHz": [112, 90.0, 87.0], "axis_of_b_in_HSE06": "0.20 -0.69 0.69", "notes_on_the_results": {"caution": ["Between the one k-point and the mesh, PBEsol differs by over a third in this shell's largest hyperfine coupling, so every method is rough there."]}}, {"nucleus": "⁶⁹Ga", "count": 2, "caution": "Some of these results are doubtful; see the notes after them.", "place_Å": "-4.07 -5.35 -0.07", "from_the_nearest_atom_with_the_most_spin_Å": 7.4, "neighbours": "4 P at 2.36 to 2.37 Å", "spin_on_each_atom": {"HSE06": 0.015, "DD-PBE0": 0.015, "r²SCAN": 0.015, "PBEsol": 0.015, "PBEsol on the mesh": 0.011}, "spin_in_its_sphere_in_HSE06": {"s": 0.006, "p": 0.005, "d": 0.001}, "isotropic_a_MHz": {"HSE06": 100, "DD-PBE0": 108, "r²SCAN": 107, "PBEsol": 112, "PBEsol on the mesh": 68.0}, "axial_b_MHz": {"HSE06": 2.36, "DD-PBE0": 2.32, "r²SCAN": 2.51, "PBEsol": 2.22, "PBEsol on the mesh": 1.65}, "principal_values_in_HSE06_MHz": [105, 98.5, 97.3], "axis_of_b_in_HSE06": "0.34 0.08 0.94", "notes_on_the_results": {"caution": ["Between the one k-point and the mesh, PBEsol differs by over a third in this shell's largest hyperfine coupling, so every method is rough there."]}}], "agreement_between_methods": {"about": "Each is against HSE06. The overlap is 1 − Σ|s − s′|/Σ(|s| + |s′|) over all atoms, and is 1 where their spins are the same. The counts and the mean are over the shells above that have a principal value of 5 MHz or more in HSE06, and the mean is of the changes' sizes, in the principal value whose axis lies nearest to that of HSE06's largest.", "DD-PBE0": {"overlap_of_the_atoms'_spins": 0.96, "shells_with_the_same_sign_of_a": "8 of 8", "same_strongest_shell": true, "mean_change_in_the_largest_principal_value_percent": 7}, "r²SCAN": {"overlap_of_the_atoms'_spins": 0.96, "shells_with_the_same_sign_of_a": "8 of 8", "same_strongest_shell": true, "mean_change_in_the_largest_principal_value_percent": 5}, "PBEsol": {"overlap_of_the_atoms'_spins": 0.91, "shells_with_the_same_sign_of_a": "8 of 8", "same_strongest_shell": true, "mean_change_in_the_largest_principal_value_percent": 25}}, "host_crystal": {"space_group": "F-43m", "primitive_cell_Å": ["2.7260 -2.7260 0.0000", "-2.7260 0.0000 -2.7260", "2.7260 2.7260 0.0000"], "supercell_matrix": [[-3, -6, -3], [-3, 0, 3], [-3, 0, -3]], "nearest_image_Å": 16.4}, "run_times": ["a rough start in PBEsol or PBEsol+U, an HSE06 relaxation, and the couplings in HSE06 and then in the three other methods, and in PBEsol on a mesh, in VASP (216 atoms): 7,224 s on 32 vCPUs (Intel Xeon)."]}